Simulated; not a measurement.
{"formula": "Pd5AgAu12", "space_group": "C2/m", "property": "orbital make-up of the electronic states", "method": {"name": "r²SCAN, with Löwdin's projections of the states", "program": "our DFT code", "known_error": "In our tests on 61 crystals, our DFT code and VASP agreed within 0.05 eV on a centre and 1 point on a share nine times in ten, but another choice of orbitals often changes a share by 10 to 60% of itself, and typically moves a centre by 0.1 eV, or by 0.3 for an early metal's d and 0.7 for a metal's p."}, "notes": ["Our DFT code projects the states on free atoms' orbitals, made orthogonal by Löwdin's method, and our own script averages over energy, so counts and shares are approximate.", "A shell's centre is the mean energy of the middle 80% of its filled states, over all its element's atoms, and its marks are the means around their 10% and 90% points. Its count includes its share of the bonds, so a formally empty shell has one too.", "Energies are from the Fermi level, and states are counted down to −12 eV. A shell may have gaps between its marks, so its centre is a mean and needn't be a level. Weight in a distant band can pull a mark far out, and the centre too.", "Densities of states are of both spins, and are converged to about 5%, except beside narrow peaks and in dips. Those at the Fermi level are averaged over about 0.1 eV, so beside a steep edge they take in its tail.", "These states are calculated without spin–orbit coupling, which would split Au 5d."], "caution": "Some of these results are doubtful; see the notes after them.", "values": {"filled_shells": {"Pd 4d": {"electrons_per_atom": 9.5, "centre_eV": -2.11, "lower_mark_eV": -4.8, "upper_mark_eV": -0.8}, "Ag 4d": {"electrons_per_atom": 9.9, "centre_eV": -4.48, "lower_mark_eV": -6.2, "upper_mark_eV": -2.5}, "Au 5d": {"electrons_per_atom": 9.7, "centre_eV": -4.15, "lower_mark_eV": -6.0, "upper_mark_eV": -1.9}}, "states_at_the_fermi_level_per_eV_per_atom": 0.3, "mean_states_per_eV_per_atom_in_ranges_from_the_fermi_level": {"−1.5 to 0 eV": 1.11, "−0.3 to 0 eV": 0.32, "0 to 0.3 eV": 0.3, "0 to 1.5 eV": 0.27}, "shares_at_the_fermi_level_percent": {"Pd 4d": 32, "Au 5d": 20, "Ag 4d": 1, "the rest": 47}, "states_at_the_fermi_level_per_eV_per_atom_of_its_element": {"Pd 4d": 0.34, "Ag 4d": 0.041, "Au 5d": 0.091}}, "structure": {"cell": {"a": 14.862, "b": 8.616, "c": 4.953, "beta": 108.46}, "sites": [["Pd", "2a", 0, 0, 0], ["Pd", "4i", 0.1664, 0, 0.4975], ["Pd", "4i", 0.3334, 0, 0.9976], ["Ag", "2d", 0, 0.5, 0.5], ["Au", "4g", 0, 0.3333, 0], ["Au", "4h", 0, 0.1634, 0.5], ["Au", "8j", 0.1665, 0.1648, 0.9981], ["Au", "8j", 0.1674, 0.3347, 0.5006]], "relaxed_in": "r²SCAN", "starting_structure": "a calculated one from the Alexandria database"}, "ground_state": {"method": "r²SCAN", "program": "our DFT code", "energy_above_hull_meV_per_atom": 5, "magnetic_order": "none"}, "notes_on_the_results": {"notes": ["Within 1.5 eV of the Fermi level the density of states, per eV and atom and averaged over about 0.1 eV, is highest (2.19) at −1.05 eV. Within 1.5 eV of the Fermi level it is lowest (0.24) at +0.75 eV.", "The rest of the states lies in shells that aren't named, such as most elements' outer s, or in no orbital, as between the atoms. At the Fermi level it is so large that the named shells are a poor description. Most metals' empty p shells aren't projected on, so their neighbours' counts and shares take in part of that weight."]}, "run_times": {"this_property": ["Our DFT code, r²SCAN single point with density of states (18 atoms, 200 k-points, 1,134-point k-mesh for the density of states): 3.0 min on 16 vCPUs (Intel Xeon)."]}}